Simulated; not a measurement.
{"formula": "ScTiTaO6", "space_group": "P4_2nm", "property": "electronic permittivity and Born charges", "method": {"name": "HSE06 perturbation theory, with the ions held, on the structure from r²SCAN", "program": "dft", "known_error": "In our tests of HSE06 on 19 crystals without moments, the electronic permittivity was typically 2% from the measured one, and at worst 35% too low."}, "notes": ["The indices and the reflectance, at normal incidence, hold well below the gap and above the vibrations, and the polarisability is by Clausius and Mossotti's relation. A single permittivity is a mean over directions, and the single index and the reflectance follow from the mean electronic permittivity. The principal indices are listed lowest first, and the birefringence is their spread.", "Tensors have x along a and y in the plane of a and b, and a Born tensor is that of the atom at its site's listed position, with a row for each direction of the field. An element's sites are numbered in the structure's order.", "The structure's stability wasn't tested in HSE06.", "The values leave out spin–orbit coupling.", "The remaining notes are on the crystal's structure and ground state.", "The gap in r²SCAN is typically 20 to 30% too narrow, by our tests."], "structure": {"cell": {"a": 4.706, "c": 9.213}, "sites": [["Sc", "2a", 0, 0, 0], ["Ti", "2a", 0, 0, 0.3316], ["Ta", "2a", 0, 0, 0.666], ["O", "4c", 0.1869, 0.1869, 0.4964], ["O", "4c", 0.1999, 0.1999, 0.175], ["O", "4c", 0.2024, 0.2024, 0.8216]], "relaxed_in": "r²SCAN", "starting_structure": "a calculated one from the Alexandria database"}, "values": {"electronic_permittivity": 4.95, "refractive_index": 2.22, "principal_refractive_indices": [2.184, 2.184, 2.305], "birefringence": 0.121, "reflectance_below_the_gap": 0.144, "electronic_polarisability_Å3_per_formula_unit": 13.8, "electronic_permittivity_tensor": [[4.77, 0, 0], [0, 4.77, 0], [0, 0, 5.31]], "born_charges_e": [{"site": "Sc", "mean": 4.27, "tensor": [[4.08, -0.59, 0], [-0.59, 4.08, 0], [0, 0, 4.66]]}, {"site": "Ti", "mean": 6.1, "tensor": [[5.8, -0.72, 0], [-0.72, 5.8, 0], [0, 0, 6.71]]}, {"site": "Ta", "mean": 7.23, "tensor": [[6.89, -0.84, 0], [-0.84, 6.89, 0], [0, 0, 7.89]]}, {"site": "O1", "mean": -2.87, "tensor": [[-2.38, -1.07, 0.05], [-1.07, -2.38, 0.05], [0.02, 0.02, -3.84]]}, {"site": "O2", "mean": -2.98, "tensor": [[-3.06, -1.72, 0.49], [-1.72, -3.06, 0.49], [0.39, 0.39, -2.84]]}, {"site": "O3", "mean": -2.95, "tensor": [[-2.95, -1.62, -0.66], [-1.62, -2.95, -0.66], [-0.52, -0.52, -2.95]]}]}, "ground_state": {"method": "r²SCAN", "program": "dft", "energy_above_hull_meV_per_atom": 28, "magnetic_order": "none"}, "run_times": {"this_property": ["HSE06 single point (18 atoms, 32 k-points): 14 s on 16 vCPUs (Intel Xeon).", "HSE06 DFPT permittivity and Born charges with their ground state (18 atoms, 32 k-points, further k-points of its own for the field's response): 42 s on 16 vCPUs (AMD EPYC).", "Together these used 15 vCPU-minutes."]}}